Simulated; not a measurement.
{"title": "Diffusion of Au through Ta₂N, by Ta vacancies", "series": ["Au in conducting nitrides, on a metal's site", "Guests in Ta₂N, on the Ta site"], "method": "Plane-wave PAW DFT in our DFT code, in a neutral periodic cell of the ideal crystal, of fixed size, at 0 K, with no zero-point energy or spin–orbit coupling. The learned potential PET-OMat-S 1.0 proposed starting structures, and gives none of the values. r²SCAN relaxed them with quicker settings: a 2×2×2 k-mesh, a smearing of 0.2 eV, coarser grids, larger cores for a host's late metals, and plane waves that fade out around 390 eV. r²SCAN's energies are single points at those structures, on a 6×6×6 mesh (interpolated from a coarser one) with that cutoff at 510 eV and a search for lower electronic and magnetic states, and are extrapolated from a smearing of 0.1 eV to none. PBEsol, RPBE and optB86b-vdW gave single points on the coarse mesh, with spin only where r²SCAN has moments and with those structures stretched to each one's own lattice, and take r²SCAN's correction for the mesh. Tantalum has 13 valence electrons.", "search": "The potential found 33 forms and tried 137 paths between them. r²SCAN then made 27 relaxations, screened the saddles that could matter by single points, and made 21 climbing-image elastic bands, from bent starts. No saddle's vibrations were calculated. The search allows one vacancy, within 5.5 Å of the guest, and at most one host atom on a wrong site, so it leaves out clusters of vacancies. This is diffusion through the perfect lattice, while in a real film grain boundaries are often much faster.", "definitions": "The migration barrier is the highest saddle of the lowest path found on which the guest can travel without end, over the defect's lowest form. The pair has to travel as a whole, so the vacancy must also get round the guest, or leave it and come back. A binding energy is positive where the two attract. The activation energies are the highest saddle over the lone guest on its site, with and without the cost of making the vacancy, and hold at low temperature while few guests are paired. But where a vacancy costs less than the binding energy, most guests on these sites are paired in equilibrium, so the one with equilibrium vacancies counts from the pair, and equals the migration barrier. Clusters aren't allowed for. A guest that prefers another sort of site has to pay that difference too. A removed host atom goes to a reservoir at either of two limits. Each is where the host meets that pure element (body-centred cubic Ta; N₂ gas) or, if that comes first, where the other element's vacancies cost nothing. Each method has its own limits, which are named as in r²SCAN. These are outer bounds, which ignore antisites, the host's other compounds and any that the guest would form. A relaxation volume is by how much the defect would swell the crystal at a fixed shape (which the bulk modulus also assumes), and directions are on the conventional cell's three axes.", "known_errors": "Against measurements, the main method's activation energies with equilibrium vacancies, taken at a pure element's chemical potential or midway between the two and not at these records' narrower limits, were 51% off on average (2.25 eV, and at worst 101% too high, for Mo in MoSi₂) for 10 cases in TiC, ZrC, NbC, NiAl, MoSi₂, TiSi₂, CoSi₂ and TiN, and 9 were too high. That misses our mark for the values. The other functionals erred alike. The cell's size and the search's limits explain a part. The rest, which wasn't tested, is probably that real samples are off stoichiometry, and diffuse by clusters of defects or along boundaries. So diffusion in a real film may be many decades faster. The barrier wasn't checked apart from the other terms. In tests, a final mesh 1.6 times as dense moved 9 barriers by 0.01 eV on average (0.4% of their size, and 0.03 eV at most), and 21 vacancies' formation energies by 0.03 eV on average (1.4% of their size, and 0.13 eV at most). Cells of twice the size moved 14 barriers by 0.09 eV on average (3.0% of their size, and 0.39 eV at most), and 12 vacancies' formation energies by 0.07 eV on average (2.3% of their size, and 0.29 eV at most). VASP in our DFT code's place moved 7 barriers by 0.01 eV on average (0.3% of their size, and 0.02 eV at most), and 4 vacancies' formation energies by 0.01 eV on average (0.3% of their size, and 0.02 eV at most). The search can miss a lower path or form. Of 53 routes that a test searched again, twice as hard and with other potentials, 4 ended with a saddle or a resting form over 0.1 eV lower, and 2 with one that much higher, by up to 23% of the barrier. Binding energies are less sure in proportion. The denser mesh moved 7 of them by 0.03 eV on average (9% of their size, and 0.06 eV at most), and the larger cells moved 10 by 0.04 eV (10%, and 0.14 eV at most).", "host": {"name": "Ta₂N", "structure": "ε-Fe₂N type, a hexagonal metal with half its octahedral holes filled", "space_group": "P-31m (162)", "r²SCAN lattice constants, Å": [5.29, 5.29, 4.931], "r²SCAN bulk modulus, GPa": 298, "supercell": "108 sites, at least 11.67 Å from their images", "formation energy, eV per atom": {"r²SCAN": -1.03, "PBEsol": -1.06, "RPBE": -0.78, "optB86b-vdW": -1.03}, "r²SCAN mean Bader charges, e": {"Ta": 0.93, "N": -1.86}, "r²SCAN chemical potentials, in eV from the pure elements'": {"Ta-rich": {"Ta": 0.0, "N": -3.09}, "N-rich": {"Ta": -1.54, "N": 0.0}}}, "values": {"migration barrier, eV": {"r²SCAN": 4.19, "PBEsol": 4.13, "RPBE": 3.97, "optB86b-vdW": 4.07}, "vacancy's formation energy, eV": {"against pure Ta": {"r²SCAN": 2.55, "PBEsol": 2.77, "RPBE": 2.24, "optB86b-vdW": 2.67}, "Ta-rich": {"r²SCAN": 2.55, "PBEsol": 2.77, "RPBE": 2.24, "optB86b-vdW": 2.67}, "N-rich": {"r²SCAN": 1.0, "PBEsol": 1.18, "RPBE": 1.06, "optB86b-vdW": 1.12}}, "activation energy with equilibrium vacancies, eV": {"Ta-rich": {"r²SCAN": 5.95, "PBEsol": 6.19, "RPBE": 5.47, "optB86b-vdW": 5.98}, "N-rich": {"r²SCAN": 4.41, "PBEsol": 4.6, "RPBE": 4.29, "optB86b-vdW": 4.43}}, "binding energy of the lowest pair, eV": {"r²SCAN": 0.78, "PBEsol": 0.71, "RPBE": 0.73, "optB86b-vdW": 0.75}, "activation energy at a fixed concentration of vacancies, eV": {"r²SCAN": 3.41, "PBEsol": 3.42, "RPBE": 3.23, "optB86b-vdW": 3.31}, "r²SCAN binding energy of a pair 4.93 Å apart, partly with the quicker settings, eV": -0.03, "the path's highest hop that moves the guest": {"in which": "an atom of N moves 1.76 Å and the guest moves 1.13 Å", "its top over the lowest pair, eV": {"r²SCAN": 2.1, "PBEsol": 2.06, "RPBE": 1.87, "optB86b-vdW": 1.99}}, "directions": "That barrier is for travel within the (0 0 1) plane or any equivalent. A vacancy that goes further than 5.5 Å from the guest wasn't tried, and might open more directions at that barrier.", "migration barrier in all three dimensions (an upper bound), eV": {"r²SCAN": 4.27, "PBEsol": 4.18, "RPBE": 4.02, "optB86b-vdW": 4.08}, "agreement": "r²SCAN, PBEsol, RPBE and optB86b-vdW put the migration barrier from 3.97 to 4.19 eV, a spread of 5% of r²SCAN's value."}, "rates": {"about": "Each is log₁₀ of a rate in s⁻¹, as ν exp(−E/kT) with that functional's energy. ν is 3.7 THz, the frequency in a sine-shaped well of the limiting hop's r²SCAN height, length and mass. That leaves out the entropy and the number of equivalent hops, which can add two or more decades, and an error of 0.1 eV is 0.75 decades at 400 °C.", "one pair's passages over the highest saddle": {"100 °C": {"r²SCAN": -44.0, "PBEsol": -43.3, "RPBE": -41.0, "optB86b-vdW": -42.3}, "400 °C": {"r²SCAN": -18.8, "PBEsol": -18.4, "RPBE": -17.1, "optB86b-vdW": -17.9}, "800 °C": {"r²SCAN": -7.1, "PBEsol": -6.8, "RPBE": -6.1, "optB86b-vdW": -6.5}}}, "the lowest form, in r²SCAN": {"form": "The guest lies off the sites, 0.73 Å from the nearest. Empty sites: Ta (0.7 Å from the guest), Ta (2.3 Å from the guest).", "guest's nearest atoms' distances, Å": {"N": [2.4, 2.59, 2.59], "Ta": [2.73, 2.73, 2.76, 2.76, 3.06, 3.07]}, "guest's Bader charge, e": -0.63, "guest's Bader volume, Å³": 20.8, "guest's moment, μB": 0.0, "relaxation volume, Å³": -1.3, "atoms around the guest (x y z from it, Å)": "N 2.29 0.00 0.72; N -0.52 1.61 -1.96; N -0.52 -1.61 -1.96; Ta 1.28 1.52 1.87; Ta 1.28 -1.52 1.87; Ta -2.24 1.50 -0.60; Ta -2.24 -1.50 -0.60; Ta 0.36 2.98 -0.61; Ta 0.36 -2.98 -0.61; N -3.15 0.00 0.58; Ta -1.36 0.00 -3.05; Ta 3.02 1.51 -0.58; Ta 3.02 -1.51 -0.58; N -0.48 1.57 3.08; N -0.48 -1.57 3.08"}, "the highest saddle, in r²SCAN": {"on a hop in which": "an atom of Ta moves 2.86 Å", "that atom's nearest atoms' distances, Å": {"N": [2.0, 2.29, 2.34]}, "guest's nearest atoms' distances, Å": {"N": [2.44, 2.61, 2.63, 3.12], "Ta": [2.72, 2.73, 2.75, 2.76, 3.13, 3.14]}, "guest's Bader charge, e": -0.67, "guest's Bader volume, Å³": 20.6, "guest's moment, μB": 0.0, "relaxation volume, Å³": 2.8, "atoms around the guest (x y z from it, Å)": "N 2.35 -0.01 0.68; N -0.45 -1.62 -2.00; N -0.43 1.63 -2.01; Ta 1.34 -1.52 1.81; Ta 1.36 1.52 1.81; Ta -2.15 1.56 -0.71; Ta -2.18 -1.56 -0.68; N -3.09 0.09 0.41; Ta 0.47 3.02 -0.67; Ta 0.46 -3.03 -0.68; Ta -1.28 0.00 -3.09; N -0.53 -1.55 3.00; Ta -2.57 -0.90 2.06; N -0.38 1.58 3.04; Ta 3.09 1.50 -0.62; Ta 3.09 -1.51 -0.62"}, "path": {"about": "Energies here are r²SCAN's with the quicker settings, over form A, which is the lowest with the final ones. These hops can be repeated without end, and each round advances the guest by 2.65 Å along [0 1 0] on average.", "forms": {"A": {"energy, eV": 0.0, "form": "The guest lies off the sites, 0.73 Å from the nearest. Empty sites: Ta (0.7 Å from the guest), Ta (2.3 Å from the guest)."}, "B": {"energy, eV": 0.84, "form": "The guest is on a site of Ta, 0.49 Å from its centre. Empty site: Ta (4.8 Å from the guest)."}, "C": {"energy, eV": 0.7, "form": "The guest is on a site of Ta, 0.55 Å from its centre. Empty site: Ta (2.7 Å from the guest)."}, "D": {"energy, eV": 0.74, "form": "The guest lies off the sites, 0.96 Å from the nearest. Empty sites: Ta (1.0 Å from the guest), Ta (2.3 Å from the guest)."}, "E": {"energy, eV": 0.76, "form": "The guest is on a site of Ta, 0.44 Å from its centre. Empty site: Ta (5.1 Å from the guest)."}, "F": {"energy, eV": 1.85, "form": "The guest is on a site of Ta, 0.44 Å from its centre. Empty or shared sites: N (1.7 Å from the guest), Ta (5.1 Å from the guest). An atom of N (3.1 Å from the guest) lies off the sites, 1.94 Å from an atom of Ta."}, "G": {"energy, eV": 1.5, "form": "The guest is on a site of Ta, 0.58 Å from its centre. Empty or shared sites: N (1.7 Å from the guest), Ta (2.5 Å from the guest). An atom of N (2.9 Å from the guest) lies off the sites, 1.92 Å from an atom of Ta."}, "H": {"energy, eV": 0.26, "form": "The guest lies off the sites, 1.57 Å from the nearest. Empty sites: Ta (1.6 Å from the guest), Ta (1.6 Å from the guest)."}}, "hops": [{"from": "A", "to": "B", "in which": "an atom of Ta moves 2.86 Å", "top, eV": 4.17}, {"from": "B", "to": "C", "in which": "an atom of Ta moves 2.88 Å", "top, eV": 3.83}, {"from": "C", "to": "D", "in which": "the guest moves 1.83 Å", "top, eV": 0.83}, {"from": "D", "to": "E", "in which": "an atom of Ta moves 2.87 Å", "top, eV": 4.02}, {"from": "E", "to": "F", "in which": "an atom of N moves 1.6 Å", "top, eV": 2.5}, {"from": "F", "to": "G", "in which": "an atom of Ta moves 2.85 Å", "top, eV": 3.81}, {"from": "G", "to": "H", "in which": "an atom of N moves 1.76 Å and the guest moves 1.13 Å", "top, eV": 2.15}, {"from": "H", "to": "G", "in which": "an atom of N moves 1.76 Å and the guest moves 1.13 Å", "top, eV": 2.15}, {"from": "G", "to": "F", "in which": "an atom of Ta moves 2.85 Å", "top, eV": 3.81}, {"from": "F", "to": "E", "in which": "an atom of N moves 1.6 Å", "top, eV": 2.5}, {"from": "E", "to": "D", "in which": "an atom of Ta moves 2.87 Å", "top, eV": 4.02}, {"from": "D", "to": "C", "in which": "the guest moves 1.83 Å", "top, eV": 0.83}, {"from": "C", "to": "B", "in which": "an atom of Ta moves 2.88 Å", "top, eV": 3.83}, {"from": "B", "to": "A", "in which": "an atom of Ta moves 2.86 Å", "top, eV": 4.17}, {"from": "A", "to": "A", "in which": "the guest moves 1.55 Å", "top, eV": 0.42}]}, "run_times": ["r²SCAN relaxation of the perfect supercell, in our DFT code (108 atoms): 62 s on 16 vCPUs (AMD EPYC).", "r²SCAN single points at the full cutoff, on the fine mesh with a search for lower electronic states, and on the coarse mesh, in our DFT code, 8 runs (107 to 108 atoms): 356 to 914 s each on 32 vCPUs (AMD EPYC, AMD EPYC 9755, Intel Xeon).", "single points in PBEsol, RPBE, optB86b-vdW, in our DFT code, 4 runs (107 to 108 atoms): 112 to 1,248 s each on 8 vCPUs (AMD EPYC, Intel Xeon).", "relaxations of a reference crystal or molecule in each functional, in our DFT code, 8 runs (1 to 9 atoms): 5 to 60 s each on 8 vCPUs (AMD EPYC, Intel Xeon).", "a search for forms and paths with the learned potential PET-OMat-S 1.0, which only proposes structures (107 atoms): 863 s on 8 vCPUs (Intel Xeon).", "a stretch of the search for the lowest path, which is many r²SCAN relaxations and elastic bands, in our DFT code, 3 runs (107 atoms): 2,045 to 2,789 s each on 16 vCPUs (AMD EPYC).", "a search for single sites' forms with the learned potential PET-OMat-S 1.0, which only proposes structures, 2 runs (107 to 108 atoms): 49 to 506 s each on 4 vCPUs (AMD EPYC, Intel Xeon).", "r²SCAN relaxations of one site, in our DFT code, 2 runs (107 to 108 atoms): 68 to 264 s each on 8 vCPUs (AMD EPYC)."]}